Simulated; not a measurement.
{"what": "The least recoil energy that knocks Ru off a surface, as in sputtering and in the ion step of plasma atomic layer etching", "surface": "bare Ru(0001)", "kick": "It's given to the Ru atom, along the outward normal.", "series": "Other records change the material, its ending, the modifier, its coverage, the kicked atoms or the angle.", "method": "Born–Oppenheimer molecular dynamics in plane-wave PAW DFT, with r²SCAN in VASP, a cutoff of 400 eV and no dipole correction. It has a shifted 2×2 mesh, Gaussian smearing of 0.2 eV, whose free energy it follows, and the PAW file Ru.", "search": "The kicked atoms are given one common velocity, and the rest start still, at 0 K. Velocity Verlet moves them on VASP's forces, with no thermostat and a time step that keeps each move under about 0.1 Å. As bonds stretch, the electrons are solved again from spin-polarised starts, and a lower state is taken. A trial near the threshold then goes back to about where that state became the lower. The energy that it still gains is added to the outward motion of the kicked atoms and their ligands. A trial ends once the leading atom has turned back, or has come clear, with whatever it carries, by 2.5 Å more than the covalent radii's sum and at least 4 Å, or by 0.8 Å less once it's over the whole slab and pulled by under 0.2 eV/Å. One that does neither in 1.6 ps or 700 steps, or that nears the slab's next image, counts as not leaving. One that is clear counts as leaving if it has energy to spare. That is its kinetic energy along the normal, less the binding that remains and the numerical drift of the total energy, of which a hot molecule, or one with atoms that weren't kicked, is charged only its rise's share. The binding comes from the slab and the fragment calculated apart, each neutral and as it stands. Kicks are tried until one that takes it off and one that doesn't lie within 6%. That assumes that a stronger kick never does less, which can fail where the atom runs into others or can take them with it. Where that seemed likely, a weaker kick was tried too.", "limits": "This is one site and one direction, and counts only the first flight. What leaves is taken to be neutral, and the electrons stay in their lowest state that was found. Their total spin is free to change, which a real flight may be too quick for, and would then cost more. There are no vibrations, which would spread the threshold, and no spin–orbit coupling, which would lower it for a heavy open-shell atom. It isn't the ion energy at which sputtering begins, since an ion passes on only part of its energy, and that has to be turned outwards.", "check_against_measurements": "Three thresholds in r²SCAN were checked against electron-beam damage. A threshold's largest part is the energy to free an atom, which was checked by 24 elements' cohesive energies, without zero-point or spin–orbit terms. In r²SCAN those are a mean of 0.36 eV (6%) off, and the differences between elements 0.51 eV (25%), of which 94% have the right sign. The three thresholds meet the marks that were set beforehand, but those differences miss theirs, of 20%, so a comparison between elemental solids is rough. Ru's own cohesive energy is 6.36 eV, 5.7% under the measured one (Kittel, 2005).", "slab": "Ru₆₀, over 76 Å². The slab was cut from the bulk crystal, with 5 atomic layers. The lowest 2 are held at the bulk's places. Its lattice is r²SCAN+rVV10's, from our DFT code. Its free atoms were relaxed in r²SCAN in VASP, to a largest force of 0.02 eV/Å. The relaxation was local, and in this one cell, so it can miss a reconstruction of the real face.", "threshold_in_r²SCAN": {"eV": 8.29, "between_eV": [8.192, 8.643], "found": "where the spare energy vanishes, by interpolation", "the_Ru_leaves_just_above_it_as": "Ru", "ratio_to_the_frozen_removal_energy": 1.03}, "the_kicked_atoms": {"about": "In r²SCAN, before the kick. Bonds are judged by distance, up to 1.25 times the covalent radii's sum, but none is counted between a compound's cations, and only one for an H on a non-metal. Bader's charges scatter by about 0.1 e between like atoms.", "kicked_mass_Da": 101.1, "depth_of_the_Ru_under_the_highest_atom_Å": 0.0, "bonds_to_the_rest_Å": {"Ru–Ru": [2.58, 2.58, 2.59, 2.7, 2.7, 2.7, 2.7, 2.7, 2.7]}, "Bader_charges_e": {"the_kicked_Ru": -0.06, "mean_of_the_atoms_that_hold_it": {"Ru": -0.02}}}, "frozen_removal_energy": {"about": "The energy to take the kicked atoms far away with every atom frozen, theirs and the slab's, as single points on the r²SCAN structure. The slab and the free atoms are each neutral, and each the lowest that a few starting spins led to. The other methods start from r²SCAN's electronic states, and only rVV10 has long-range dispersion. Nothing relaxes, so it's more than a desorption energy.", "eV": {"r²SCAN": 8.07, "r²SCAN+rVV10": 8.48, "PBEsol": 9.72, "RPBE": 7.48}, "the_methods": "agree that it costs energy", "spread_eV": 2.25, "spread_%_of_r²SCAN's": 27.8, "moments_in_r²SCAN_μB": {"free Ru": 4, "the slab that is left": 0.0}}, "trials_in_r²SCAN": [{"kick_eV": 8.192, "outcome": "Ru comes clear, but would fall back", "after_fs": 279, "steps_calculated": 66, "highest_rise_Å": 4.54, "kinetic_energy_along_the_normal_eV": 0.17, "binding_that_remains_eV": 0.19, "spare_eV": -0.09, "gained_by_changes_of_spin_state_eV": 0.02, "drift_of_the_total_energy_%_of_the_kick": 0.9}, {"kick_eV": 8.643, "outcome": "Ru leaves", "after_fs": 222, "steps_calculated": 58, "highest_rise_Å": 4.6, "kinetic_energy_along_the_normal_eV": 0.61, "binding_that_remains_eV": 0.18, "spare_eV": 0.34, "gained_by_changes_of_spin_state_eV": 0.03, "drift_of_the_total_energy_%_of_the_kick": 0.9}, {"kick_eV": 11.59, "outcome": "Ru leaves", "after_fs": 136, "steps_calculated": 52, "highest_rise_Å": 4.61, "kinetic_energy_along_the_normal_eV": 3.56, "binding_that_remains_eV": 0.18, "spare_eV": 3.31, "gained_by_changes_of_spin_state_eV": 0.15, "drift_of_the_total_energy_%_of_the_kick": 0.6}], "the_slowest_flight_that_left": {"about": "In r²SCAN, after the kick of 8.643 eV. The rise, the kinetic energy and the pull are along the normal, for the centre of mass of the kicked atoms with any ligands that hung on them, less any that have broken away. Their moment is that within the PAW spheres, which hold only part of it.", "columns": ["fs", "rise_Å", "kinetic_energy_eV", "the_cell's_potential_energy_eV", "pull_back_eV_per_Å", "moment_μB"], "rows": [[14.32, 0.57, 7.63, 1.03, 2.28, 1.58], [26.45, 1.01, 6.62, 2.02, 2.33, 2.35], [42.33, 1.55, 5.27, 3.34, 2.73, 2.75], [60.51, 2.08, 3.79, 4.81, 2.68, 2.91], [78.39, 2.52, 2.71, 5.94, 2.19, 2.99], [104.54, 3.05, 1.71, 6.88, 1.57, 3.06], [137.6, 3.58, 1.07, 7.47, 0.87, 3.13], [173.6, 4.05, 0.77, 7.8, 0.44, 3.22], [215.6, 4.53, 0.62, 7.98, 0.21, 3.28]], "hardest_pull_eV_per_Å": 2.91, "at_a_rise_of_Å": 1.64, "as_Ru_comes_clear": {"angle_from_the_normal_deg": 2, "kinetic_energy_of_its_sideways_motion_eV": 0.0, "kinetic_energy_of_the_slab_eV": 0.15, "largest_move_of_an_atom_of_the_slab_Å": 0.13}}, "least_energy_of_a_particle_that_could_give_the_kick": {"about": "By the kinematics of one elastic head-on collision, from the r²SCAN threshold. They hold only for one direct hit from behind the atom, as by an electron that has crossed a thin foil, and aren't thresholds for a plasma's ions.", "an_ion_eV": {"He": 56.6, "Ne": 14.9, "Ar": 10.2, "Kr": 8.36, "Xe": 8.43}, "an_electron_keV": 296.0}, "tests_of_the_method": {"The frozen removal energy in r²SCAN on a shifted 4×4 mesh": {"eV": 8.1, "difference_eV": 0.03, "difference_%": 0.4}, "The whole search in PBEsol, on the slab relaxed in it at the same lattice": {"eV": 9.81, "difference_eV": 1.52, "difference_%": 18.3, "between_eV": [9.545, 10.07]}, "The whole search in RPBE, on the slab relaxed in it at the same lattice": {"eV": 7.82, "difference_eV": -0.46, "difference_%": -5.6, "between_eV": [7.615, 8.034]}}, "structure": {"about": "In Å, with atoms counted from 0.", "cell": [[9.343, 0.0, 0.0], [-4.671, 8.091, 0.0], [0.0, 0.0, 22.4]], "symbols": ["Ru", "Ru", "Ru", "Ru", "Ru", "Ru", "Ru", "Ru", "Ru", "Ru", "Ru", "Ru", "Ru", "Ru", "Ru", "Ru", "Ru", "Ru", "Ru", "Ru", "Ru", "Ru", "Ru", "Ru", "Ru", "Ru", "Ru", "Ru", "Ru", "Ru", "Ru", "Ru", "Ru", "Ru", "Ru", "Ru", "Ru", "Ru", "Ru", "Ru", "Ru", "Ru", "Ru", "Ru", "Ru", "Ru", "Ru", "Ru", "Ru", "Ru", "Ru", "Ru", "Ru", "Ru", "Ru", "Ru", "Ru", "Ru", "Ru", "Ru"], "positions": [[-1.557, 5.394, 2.0], [3.114, 0.0, 2.0], [0.779, 1.348, 2.0], [0.779, 4.045, 2.0], [0.779, 6.742, 2.0], [3.114, 2.697, 2.0], [3.114, 5.394, 2.0], [7.786, 0.0, 2.0], [5.45, 1.348, 2.0], [5.45, 4.045, 2.0], [-3.893, 6.742, 2.0], [-1.557, 2.697, 2.0], [-0.779, 4.045, 4.126], [-0.779, 6.742, 4.126], [1.557, 0.0, 4.126], [1.557, 2.697, 4.126], [1.557, 5.394, 4.126], [3.893, 1.348, 4.126], [3.893, 4.045, 4.126], [3.893, 6.742, 4.126], [6.228, 0.0, 4.126], [6.228, 2.697, 4.126], [-3.114, 5.394, 4.126], [-0.779, 1.348, 4.126], [-1.562, 5.385, 6.264], [3.109, -0.008, 6.264], [0.774, 1.34, 6.264], [0.774, 4.037, 6.264], [0.774, 6.734, 6.264], [3.109, 2.689, 6.264], [3.11, 5.386, 6.264], [7.78, -0.008, 6.264], [5.445, 1.34, 6.264], [5.445, 4.037, 6.265], [-3.898, 6.734, 6.264], [-1.562, 2.689, 6.264], [-0.776, 4.05, 8.408], [-0.776, 6.747, 8.409], [1.56, 0.005, 8.409], [1.559, 2.702, 8.409], [1.56, 5.398, 8.408], [3.895, 1.353, 8.408], [3.895, 4.05, 8.408], [3.896, 6.748, 8.409], [6.231, 0.004, 8.408], [6.231, 2.702, 8.408], [-3.112, 5.398, 8.408], [-0.776, 1.353, 8.409], [-1.559, 5.392, 10.472], [3.112, -0.003, 10.472], [0.777, 1.346, 10.472], [0.778, 4.043, 10.472], [0.777, 6.74, 10.471], [3.112, 2.695, 10.472], [3.112, 5.391, 10.472], [7.784, -0.002, 10.472], [5.449, 1.346, 10.471], [5.448, 4.043, 10.471], [-3.894, 6.74, 10.472], [-1.559, 2.694, 10.472]], "held_atoms": [0, 1, 2, 3, 4, 5, 6, 7, 8, 9, 10, 11, 12, 13, 14, 15, 16, 17, 18, 19, 20, 21, 22, 23], "kicked_atoms": [48], "direction_of_the_kick": [0, 0, 1], "moves_of_over_0.2_Å_by_the_end_of_the_trial_at_8.643_eV": {"Ru 48": [0.03, 0.05, 4.6]}}, "run_times": ["r²SCAN relaxation in VASP (60 atoms): 2,473 s on 32 vCPUs (AMD EPYC).", "single point in VASP (r²SCAN), 7 runs (59 to 60 atoms): 593 to 1,909 s each on 32 vCPUs (AMD EPYC, Intel Xeon).", "single points of a free atom or molecule in VASP, in several spin states (r²SCAN) (1 atoms): 631 s on 16 vCPUs (AMD EPYC).", "a leg of a r²SCAN trajectory in VASP, 10 runs (60 atoms): 1,355 to 6,097 s each on 32 vCPUs (AMD EPYC, Intel Xeon).", "PBEsol relaxation in VASP (60 atoms): 757 s on 32 vCPUs (AMD EPYC).", "a leg of a PBEsol trajectory in VASP, 7 runs (60 atoms): 2,599 to 5,263 s each on 32 vCPUs (AMD EPYC, Intel Xeon).", "single point in VASP (PBEsol), 2 runs (59 atoms): 294 to 359 s each on 32 vCPUs (AMD EPYC, Intel Xeon).", "single points of a free atom or molecule in VASP, in several spin states (PBEsol) (1 atoms): 289 s on 16 vCPUs (AMD EPYC).", "RPBE relaxation in VASP (60 atoms): 425 s on 32 vCPUs (Intel Xeon).", "a leg of a RPBE trajectory in VASP, 6 runs (60 atoms): 930 to 5,332 s each on 32 vCPUs (AMD EPYC).", "single point in VASP (RPBE), 2 runs (59 atoms): 324 to 481 s each on 32 vCPUs (AMD EPYC).", "single points of a free atom or molecule in VASP, in several spin states (RPBE) (1 atoms): 276 s on 16 vCPUs (AMD EPYC).", "single points in VASP (r²SCAN, r²SCAN+rVV10, PBEsol, RPBE), 2 runs (59 to 60 atoms): 1,182 to 2,900 s each on 32 vCPUs (AMD EPYC).", "single points of a free atom or molecule in VASP, in several spin states (r²SCAN, r²SCAN+rVV10, PBEsol, RPBE) (1 atoms): 620 s on 16 vCPUs (AMD EPYC).", "r²SCAN single point in VASP, with Bader's charges by critic2 (60 atoms): 1,037 s on 32 vCPUs (AMD EPYC)."]}